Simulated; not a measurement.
{"formula": "CaIn2O4", "space_group": "Pnma", "property": "dielectric response", "method": {"name": "r²SCAN perturbation theory, at 0 K", "program": "dft", "known_error": "In our tests against measurements, in r²SCAN, electronic permittivities of main-group and closed-shell compounds were typically 4% too high (65 crystals), and static ones under 20 were 4% off (85, mostly measured at room temperature)."}, "notes": ["The indices and the reflectance, at normal incidence, hold well below the gap and above the vibrations, and the polarisability is by Clausius and Mossotti's relation. A single permittivity is a mean over directions, and the single index and the reflectance follow from the mean electronic permittivity. The principal indices are listed lowest first, and the birefringence is their spread.", "Tensors have x along a and y in the plane of a and b, and a Born tensor is that of the atom at its site's listed position, with a row for each direction of the field. An element's sites are numbered in the structure's order.", "The listed frequencies are harmonic, at Γ and transverse, with each degenerate set given once. Stability away from Γ wasn't calculated.", "The remaining notes are on the crystal's structure and ground state.", "The gap in r²SCAN is typically 20 to 30% too narrow, by our tests."], "structure": {"cell": {"a": 9.659, "b": 3.22, "c": 11.322}, "sites": [["Ca", "4c", 0.2446, 0.25, 0.1522], ["In", "4c", 0.0692, 0.25, 0.3867], ["In", "4c", 0.0837, 0.25, 0.8943], ["O", "4c", 0.0874, 0.25, 0.5747], ["O", "4c", 0.2935, 0.25, 0.8226], ["O", "4c", 0.3742, 0.25, 0.5267], ["O", "4c", 0.4738, 0.25, 0.2827]], "relaxed_in": "r²SCAN", "starting_structure": "a calculated one from the Open Quantum Materials Database"}, "values": {"static_permittivity": 19.4, "electronic_permittivity": 4.17, "ionic_permittivity": 15.2, "refractive_index": 2.04, "principal_refractive_indices": [2.021, 2.039, 2.064], "birefringence": 0.043, "reflectance_below_the_gap": 0.117, "electronic_polarisability_Å3_per_formula_unit": 10.8, "static_permittivity_tensor": [[30.4, 0, 0], [0, 14.2, 0], [0, 0, 13.5]], "electronic_permittivity_tensor": [[4.08, 0, 0], [0, 4.26, 0], [0, 0, 4.16]], "born_charges_e": [{"site": "Ca", "mean": 2.49, "tensor": [[2.58, 0, -0.01], [0, 2.41, 0], [0.05, 0, 2.47]]}, {"site": "In1", "mean": 3.25, "tensor": [[3.01, 0, -0.1], [0, 3.42, 0], [0, 0, 3.33]]}, {"site": "In2", "mean": 3.23, "tensor": [[3.11, 0, -0.27], [0, 3.46, 0], [-0.14, 0, 3.12]]}, {"site": "O1", "mean": -2.19, "tensor": [[-2.12, 0, -0.1], [0, -2.35, 0], [-0.01, 0, -2.11]]}, {"site": "O2", "mean": -2.3, "tensor": [[-2.53, 0, -0.1], [0, -2.41, 0], [-0.07, 0, -1.97]]}, {"site": "O3", "mean": -2.25, "tensor": [[-2.09, 0, 0.07], [0, -2.4, 0], [0.02, 0, -2.26]]}, {"site": "O4", "mean": -2.22, "tensor": [[-1.97, 0, 0.29], [0, -2.13, 0], [0.32, 0, -2.58]]}], "infrared_active_frequencies_cm-1": [63, 88, 93, 119, 129, 139, 157, 157, 176, 210, 237, 250, 255, 255, 274, 300, 313, 322, 329, 330, 330, 417, 418, 458, 459, 460, 497, 504, 552, 562, 621, 625], "permittivity_that_each_adds": [4.1, 0.07, 0.0, 0.55, 0.01, 0.22, 2.41, 0.33, 0.05, 0.44, 0.48, 0.07, 0.0, 0.01, 0.13, 2.0, 0.6, 1.33, 0.04, 0.74, 0.81, 0.04, 0.02, 0.34, 0.22, 0.16, 0.01, 0.01, 0.01, 0.0, 0.0, 0.05], "other_optical_frequencies_cm-1": [71, 76, 84, 91, 102, 116, 118, 118, 129, 130, 132, 136, 137, 152, 166, 171, 196, 198, 234, 241, 248, 254, 276, 282, 297, 321, 321, 327, 331, 334, 338, 357, 361, 362, 368, 385, 396, 419, 450, 457, 463, 466, 487, 488, 533, 535, 565, 640, 656], "highest_polar_longitudinal_frequency_cm-1": 660}, "ground_state": {"method": "r²SCAN", "program": "dft", "energy_above_hull_meV_per_atom": 0, "magnetic_order": "none"}, "notes_on_the_results": {"notes": ["Of the 15.2 that the ions add to the mean permittivity, 4.10 comes from the vibration at 63 cm⁻¹ (kinetic energy 56% In and 37% O), 2.41 from that at 157 cm⁻¹ (40% O, 35% In and 25% Ca) and 2.00 from that at 300 cm⁻¹ (88% O). The polar vibrations' mean frequency, weighted by what each adds and taken over inverse squares, is 109 cm⁻¹.", "The lowest optical vibration's kinetic energy is 56% In and 37% O, and the highest one's 93% O.", "The structure's symmetry forbids piezoelectricity."]}, "run_times": {"this_property": ["r²SCAN DFPT Γ-point phonons, permittivity and Born charges with their ground state (28 atoms, 60 k-points, further k-points of its own for the field's response): 2.8 min on 16 vCPUs (Intel Xeon)."]}}